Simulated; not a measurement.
{"formula": "BeInF5", "space_group": "C2/c", "property": "electric field gradients and quadrupole couplings", "method": {"name": "r²SCAN", "program": "dft", "known_error": "In our tests on 74 crystals, 83 quadrupole couplings of various elements lay typically 10% from the measured ones, and within 25% four times in five, though small ones can be far off."}, "notes": ["The gradients are for atoms at rest. Vzz is the tensor's principal value of largest size. A coupling is the size of eQVzz/h, for the isotope's tabulated quadrupole moment Q (Stone, IAEA, INDC(NDS)-0833, 2021). A site's number counts its element's sites in the structure's order.", "Spin–orbit coupling is left out, which can move the gradients at and beside In. In our tests it moved some heavy elements' by next to nothing, and Bi's in Bi₂Se₃ by over half.", "The remaining notes are on the crystal's structure and ground state.", "The gap of a halide in r²SCAN is typically 25 to 35% too narrow, by our tests."], "values": {"sites": {"Be": {"Vzz_1e21_V_per_m2": -0.066, "asymmetry": 0.6, "isotope": "9Be", "quadrupole_coupling_size_MHz": 0.084, "highest_NQR_line_MHz": 0.044}, "In": {"Vzz_1e21_V_per_m2": 2.6, "asymmetry": 0.65, "Vzz_axis": "at 60° to its shortest bond (to F)", "isotope": "115In", "quadrupole_coupling_size_MHz": 48.6, "highest_NQR_line_MHz": 7.82}, "F1": {"Vzz_1e21_V_per_m2": 12.6, "asymmetry": 0.19}, "F2": {"Vzz_1e21_V_per_m2": 10.9, "asymmetry": 0.24}, "F3": {"Vzz_1e21_V_per_m2": 11.0, "asymmetry": 0.18}}}, "structure": {"cell": {"a": 7.79, "b": 7.226, "c": 7.664, "beta": 118.93}, "sites": [["Be", "4e", 0, 0.1451, 0.25], ["In", "4c", 0.25, 0.25, 0], ["F", "4e", 0, 0.6599, 0.25], ["F", "8f", 0.106, 0.2678, 0.1668], ["F", "8f", 0.1519, 0.0205, 0.4209]], "relaxed_in": "r²SCAN", "starting_structure": "a calculated one from the Alexandria database"}, "ground_state": {"method": "r²SCAN", "program": "dft", "energy_above_hull_meV_per_atom": 12, "magnetic_order": "none"}, "notes_on_the_results": {"notes": ["By Löwdin's projections, In's p orbital along the axis of Vzz holds 0.29 electrons, and the two across it 0.30 each on average. These counts move charge from anions to cations, so they compare only between sites with like neighbours, and to about 0.03 electron. In our tests an imbalance of under 0.2 electron followed the gradient poorly."]}, "run_times": {"this_property": ["r²SCAN single point with electric field gradients (14 atoms, 243 k-points): 4 s on 16 vCPUs (Intel Xeon).", "r²SCAN single point (14 atoms, 243 k-points): 9 s on 16 vCPUs (Intel Xeon).", "Together these used 3.5 vCPU-minutes."]}}